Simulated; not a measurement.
{"formula": "HgZnS2", "space_group": "Pmn2_1", "property": "point defect", "of": {"defect": "S vacancy", "site": ["S", "2a", 0, 0.1066, 0.6062]}, "method": {"name": "DD-RSH-CAM supercell at one k-point, with the atoms held where r²SCAN left them after a search in PBEsol, and corrected for its size", "program": "VASP 6.6.1, with our DFT code for the band gap and the permittivities, and pydefect 0.10.1 for the correction", "known_error": "Seven anion vacancies' levels were 0.2 eV from measured ones on average."}, "caution": "The crystal's structure or ground state is in some doubt; see the notes after the results.", "values": {"host_band_gap_eV": 1.89, "stable_charges": [2, 0], "transition_levels": [{"charges": "+2/0", "above_valence_band_eV": 0.83, "below_conduction_band_eV": 1.06}]}, "structure": {"cell": {"a": 3.957, "b": 7.012, "c": 6.495}, "sites": [["Hg", "2a", 0, 0.1002, 0], ["Zn", "2a", 0, 0.4212, 0.4962], ["S", "2a", 0, 0.1066, 0.6062], ["S", "2a", 0, 0.4409, 0.1331]], "relaxed_in": "r²SCAN", "starting_structure": "a calculated one from the Alexandria database"}, "ground_state": {"method": "r²SCAN", "program": "our DFT code", "energy_above_hull_meV_per_atom": 39, "magnetic_order": "none"}, "notes_on_the_results": {"notes": ["Charges from +2 to −2 were calculated, in a supercell of 48 atoms whose images lie 9.6 Å apart. There, at one mean-value k-point, away from Γ, VASP relaxed 15 defect structures with PBEsol, and then, with r²SCAN, the best at each charge that the defect held. A relaxation stops, often at its first step in the second functional, once it is predicted to gain under 4 meV more in the first or 8 meV in the second, and that gain is counted. One that runs out of steps may have up to 50 meV left. The size correction (after Kumagai and Oba) uses a static permittivity of 12.1 to 14.9 by axis. Of two sites it is on the one that is lowest at a charge of +2, by 0.65 eV in PBEsol. Its other charges were started only there, and on another site its levels may differ.", "VASP then ran DD-RSH-CAM on five of the defect's structures and on the perfect cell, with the atoms held. Those are the states that were stable in r²SCAN or might become so, and the hybrid hasn't tested any other charge. The valence-band top is the perfect cell's highest level, moved by r²SCAN's step from its k-point to the true top, and the gap of 1.9 eV is DD-RSH-CAM's by our DFT code. These values leave out spin–orbit coupling, which hardly changes the ground state's gap. DD-RSH-CAM's share of exact exchange falls from 100% at short range to 14% at long range, which is the inverse of the crystal's electronic permittivity, and is half way between at 0.4 Å.", "As the Fermi level rises through the gap, the defect's charge goes from +2 to 0. (+2/0) lies 0.83 eV above the valence-band top and 1.06 eV below the conduction-band bottom. It takes more than one electron at once (negative U), and there the charge +1 lies 0.83 eV higher. No negative state was found to be stable in the gap (though the crossing (0/−1) lies only 0.46 eV inside the conduction band).", "Counting from the valence-band top, the study from r²SCAN's energies, in HSE06's gap of 1.5 eV, has (+2/0) at 0.48 eV. That puts (+2/0) 1.02 eV below HSE06's conduction-band bottom.", "At a charge of +2, its nearest Zn (at first 2.32 Å away) moves about 0.55 Å outwards, and its 3 nearest Hg (at first 2.55 Å away) move about 0.5 Å outwards. At a charge of 0, its nearest Zn (at first 2.32 Å away) moves about 0.55 Å outwards, and its 3 nearest Hg (at first 2.55 Å away) move about 0.65 Å inwards.", "The remaining notes are on the crystal's structure and ground state.", "Another structure of this formula, one built by analogy in space group P-4m2, lies 5 meV per atom below the crystal.", "Without spin–orbit coupling, a narrow gap in r²SCAN of a compound of Sb, Te, Hg or Tl can be too wide as well as too narrow."]}, "run_times": {"this_property": ["Our DFT code, r²SCAN DFPT permittivity and Born charges with their ground state (8 atoms, 128 k-points, further k-points of its own for the field's response): 17 s on 16 vCPUs (AMD EPYC).", "Our DFT code, RPA@r²SCAN dielectric matrix at one q-point with its ground state (8 atoms, 2 k-points, 752 empty bands, 150 eV screening cutoff): 9 s on 16 vCPUs (Intel Xeon).", "Our DFT code, DD-RSH-CAM single point (8 atoms, 108 k-points): 61 s on 16 vCPUs (Intel Xeon).", "Our DFT code, r²SCAN single point (8 atoms, 54 k-points): 9 s on 4 vCPUs (Intel Xeon).", "Our DFT code, HSE06 single point (8 atoms, 108 k-points): 96 s on 16 vCPUs (Intel Xeon).", "Our DFT code, r²SCAN single point with band energies (8 atoms, 108 k-points, bands at 4 k-points): 12 s on 4 vCPUs (Intel Xeon).", "Our DFT code, r²SCAN DFPT Γ-point phonons, permittivity and Born charges with their ground state (8 atoms, 128 k-points, further k-points of its own for the field's response): 47 s on 16 vCPUs (Intel Xeon).", "pydefect, finite-size charge corrections, 21 runs: 2 to 3 s each on 4 vCPUs (Intel Xeon), summing to 43 s.", "Its runs, timed or not, include those on the perfect crystal, and the semilocal search for the defect's structures."]}}